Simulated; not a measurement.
{"material": "A monolayer of CuInP₂Se₆, of CuInP₂S₆'s type, at +2% biaxial strain", "series": ["A monolayer of CuInP₂Se₆: the biaxial strain changes"], "method": "Plane-wave PAW DFT in VASP, with static nuclei and a dipole correction, for a free-standing layer. It's relaxed in r²SCAN+rVV10 at 600 eV and 6×6 k-points, and everything is relaxed again in each of r²SCAN, PBEsol and LDA. The strain is from each method's own relaxed lattice (positive is tensile), and is held. No larger cell was tried, so an antipolar or other form could lie lower. HSE06 gives single points on the r²SCAN+rVV10 structures, at 450 eV and 3×3 k-points. Levels are generalised Kohn–Sham ones, on the mesh and the lines of symmetry, or for HSE06 on its mesh and at the main method's edges and valleys. Spin–orbit coupling is left out unless it's named, and starts with spin were tried in r²SCAN+rVV10. The layer's type of structure is assumed, and it may never have been made in that form. The polar form is tested by shaking it and relaxing it again without symmetry, in one cell. A reversal is the same in every cell, on the polar form's lattice. Its path is a climbing-image elastic band without symmetry, by way of the lowest of several forms that lie midway between the polarities. Any other of those that lies under that band's top gets a band too, and the lowest top, to within 1%, is the barrier. It's tested for a lower way beside it, by its curvatures or, if it's a midway form, by a shake. HSE06's barrier is only the highest of its energies at the summits and wells of r²SCAN+rVV10's path, and not its own saddle's. Real layers switch by nuclei and moving walls, so the barrier gives no coercive field or Curie temperature. The FFT grids are set by hand, so that compared runs share them, and VASP warns wherever one is under its accurate size.", "definitions": "The cell is hexagonal, with 10 atoms. The polar shift is the height of the mobile ion (Cu or Ag) over the middle of the chalcogens' two planes. The potential's step is the electrostatic potential in the vacuum above less that below, and so is positive where the dipole points up. An electron's vacuum level is that much higher below than above. The polarisation is the dipole per area, which is ε₀ times the step. The barrier is the top of the path over the polar form, with that form's lattice held.", "known_errors": ["Against measurements, r²SCAN+rVV10's mean absolute error, as a share of their mean, is 0.4% for lattice constants (16 values; 8% in changes between like cases, with 15 of 16 the right way; mark met); 21% for polar displacements in the types of NbOI₂ and CuInP₂S₆ (8 values, mostly too low; 33% in changes between like cases, with 5 of 5 the right way; mark missed); 5% for the metals' pairing in NbOI₂'s type (3 values, mostly too high; 16% in changes between like cases, with 3 of 3 the right way; mark met); and it's right on whether one cell is polar, antipolar or centred for 17 of 17 compounds (mark met). The marks are our own, and were set beforehand. Nearly all those measurements are of bulk crystals, and some at room temperature. They don't include the lattices of SnS, SnSe, GeS or GeSe, on which the methods differ far more.", "Polarisations and barriers weren't checked against measurements. In an early sample of these monolayers, r²SCAN+rVV10's barriers differ from the RPA's by 4.6% (4 cases, mostly above, and 8% at worst). A barrier depends steeply on the lattice. Repeats with other shakes and four times the search found no lower form, and moved the relaxed barriers by up to 0.2 meV a cell in SnS, GeSe and In₂Se₃, and 2.5 meV (0.9%) in CuInP₂S₆.", "In an early sample, Quantum ESPRESSO differs from VASP by 0.1% (2 cases, mostly below, and 0.8% at worst) in the polarisation, and 3.0% (2 cases, and 47% at worst) in the barrier. Each such percentage is the sum of the differences' sizes over the sum of the values'. A later case can differ by more than the sample's worst.", "Band edges and gaps weren't checked against measurements. These methods' gaps, HSE06's included, are usually under a free layer's quasiparticle gap."], "verdict": {"r²SCAN+rVV10": "The polar form is a local minimum.", "r²SCAN": "The polar form is a local minimum.", "PBEsol": "The polar form is a local minimum.", "LDA": "The polar form is a local minimum.", "methods_agree_on_whether_it_has_a_stable_polar_form": "yes"}, "form_relaxed_from_a_polar_start": {"r²SCAN+rVV10": {"lattice_A": [6.544], "thickness_A": 3.48, "polar_shift_A": 1.309}, "r²SCAN": {"lattice_A": [6.576], "thickness_A": 3.49, "polar_shift_A": 1.337}, "PBEsol": {"lattice_A": [6.494], "thickness_A": 3.46, "polar_shift_A": 1.303}, "LDA": {"lattice_A": [6.429], "thickness_A": 3.42, "polar_shift_A": 1.3}, "r²SCAN+rVV10_bonds_A": ["In: 3 Se at 2.73, 3 Se at 2.89", "Cu: 3 Se at 2.36"], "tension_along_x_and_y_N_per_m": {"r²SCAN+rVV10": [1.54, 1.54], "r²SCAN": [1.45, 1.45], "PBEsol": [1.43, 1.43], "LDA": [1.64, 1.64]}, "polarisation_pC_per_m": {"r²SCAN+rVV10": 3.31, "r²SCAN": 3.4, "PBEsol": 2.81, "LDA": 2.73, "HSE06": 3.33}, "potential's_step_V": {"r²SCAN+rVV10": 0.374, "r²SCAN": 0.384, "PBEsol": 0.318, "LDA": 0.308, "HSE06": 0.376}, "gap_eV": {"r²SCAN+rVV10": 1.253, "r²SCAN": 1.211, "PBEsol": 0.912, "PBEsol with spin–orbit coupling": 0.862, "LDA": 0.898, "HSE06": 1.855}, "valence_and_conduction_edges_against_the_vacuum_above_eV": {"r²SCAN+rVV10": [-5.746, -4.492], "r²SCAN": [-5.742, -4.531], "PBEsol": [-5.526, -4.615], "PBEsol with spin–orbit coupling": [-5.47, -4.608], "LDA": [-5.693, -4.794], "HSE06": [-6.144, -4.289]}, "their_places": {"r²SCAN+rVV10": ["K", "Γ"], "PBEsol with spin–orbit coupling": ["Γ", "Γ"], "HSE06": ["K", "Γ"]}}, "other_forms'_energies_on_that_lattice_meV_per_cell": {"with no polar shift": {"r²SCAN+rVV10": 173.28, "r²SCAN": 225.56, "PBEsol": 104.52, "LDA": 87.64, "HSE06": 161.61}, "with the mobile ion in the middle plane, moved towards the other metal": {"r²SCAN+rVV10": 114.57, "r²SCAN": 144.09, "PBEsol": 64.82, "LDA": 71.53}, "with the mobile ion in the middle plane, moved towards the phosphorus": {"r²SCAN+rVV10": 151.14, "r²SCAN": 188.06, "PBEsol": 104.52, "LDA": "relaxes to no shift"}}, "reversal_with_the_lattice_held": {"barrier_meV_per_cell": {"r²SCAN+rVV10": 151.33, "r²SCAN": 175.51, "PBEsol": 104.52, "LDA": 89.12, "HSE06": 155.46}, "methods_agree_that_the_top_is_above_the_polar_form": "yes", "route": {"r²SCAN+rVV10": "By the form with the mobile ion in the middle plane, moved towards the phosphorus, which is its top to within 0.5 meV. A band started by way of the form with the mobile ion in the middle plane, moved towards the other metal, or of any lower one that a shake of it led to, has its top at 158.9 meV.", "r²SCAN": "By the form with the mobile ion in the middle plane, moved towards the other metal, with a top on each side of that.", "PBEsol": "By the form with no polar shift, which is its top to within 0.5 meV. A band started by way of the form with the mobile ion in the middle plane, moved towards the other metal, or of any lower one that a shake of it led to, has its top at 108.1 meV.", "LDA": "By the form with no polar shift, with a top on each side of that. A band started by way of the form with the mobile ion in the middle plane, moved towards the other metal, or of any lower one that a shake of it led to, has its top at 108.5 meV."}, "r²SCAN+rVV10_path": {"note": "The second half is the first one's image.", "distance_over_all_atoms_A": [0.0, 0.24, 0.49, 0.75, 1.07, 1.34, 1.59], "energy_meV_per_cell": [0.0, 19.1, 61.4, 107.4, 143.2, 151.3, 151.1], "polar_shift_A": [1.31, 1.09, 0.86, 0.64, 0.37, 0.17, 0.0], "potential's_step_V": [0.37, 0.35, 0.32, 0.25, 0.15, 0.07, 0.0], "bonds_at_the_top_A": ["In: 1 Se at 2.77, 1 Se at 2.78, 1 Se at 2.79, 1 Se at 2.83, 1 Se at 2.84, 1 Se at 2.85", "Cu: 1 Se at 2.46, 1 Se at 2.52, 1 Se at 2.58, 1 Se at 2.87, 1 Se at 2.96, 1 Se at 3.24"], "largest_force_left_at_the_top_eV_per_A": 0.037}}, "r²SCAN+rVV10_structure_relaxed_from_a_polar_start": {"cell_A": [[5.6672, -3.2719, 0.0], [5.6672, 3.2719, 0.0], [0.0, 0.0, 18.0]], "fractional_positions": {"Cu": "0.3333 0.3333 0.5725", "In": "0.6667 0.6667 0.4861", "P": "0.0000 0.0000 0.5598; 0.0000 0.0000 0.4351", "Se": "0.9769 0.3370 0.5964; 0.6714 0.3152 0.4032; 0.6861 0.9769 0.5964; 0.0134 0.6714 0.4032; 0.3370 0.6861 0.5964; 0.3152 0.0134 0.4032"}}, "run_times": ["r²SCAN+rVV10 relaxation in VASP, 4 runs (10 atoms): 776 to 1,133 s each on 32 vCPUs (AMD EPYC, Intel Xeon).", "r²SCAN+rVV10 relaxation in VASP, 8 runs (10 atoms): 402 to 1,927 s each on 16 vCPUs (AMD EPYC, Intel Xeon).", "r²SCAN+rVV10 single point and bands in VASP (10 atoms): 385 s on 32 vCPUs (AMD EPYC).", "r²SCAN+rVV10 elastic band in VASP, 8 runs (10 atoms): 1,429 to 4,519 s each on 32 vCPUs (AMD EPYC).", "r²SCAN relaxation in VASP, 6 runs (10 atoms): 587 to 1,981 s each on 16 vCPUs (AMD EPYC).", "r²SCAN single point and bands in VASP (10 atoms): 259 s on 32 vCPUs (AMD EPYC).", "r²SCAN relaxation in VASP, 2 runs (10 atoms): 736 to 1,140 s each on 32 vCPUs (AMD EPYC).", "r²SCAN elastic band in VASP, 5 runs (10 atoms): 1,821 to 2,916 s each on 32 vCPUs (AMD EPYC).", "PBEsol relaxation in VASP, 3 runs (10 atoms): 421 to 614 s each on 8 vCPUs (AMD EPYC, Intel Xeon).", "PBEsol single point and bands in VASP (10 atoms): 259 s on 16 vCPUs (AMD EPYC).", "PBEsol single point and bands with spin–orbit coupling in VASP (10 atoms): 689 s on 32 vCPUs (AMD EPYC).", "PBEsol relaxation in VASP, 5 runs (10 atoms): 709 to 1,171 s each on 16 vCPUs (AMD EPYC, Intel Xeon).", "PBEsol elastic band in VASP, 3 runs (10 atoms): 836 to 1,985 s each on 32 vCPUs (AMD EPYC).", "LDA relaxation in VASP, 3 runs (10 atoms): 447 to 602 s each on 8 vCPUs (AMD EPYC, Intel Xeon).", "LDA single point and bands in VASP (10 atoms): 456 s on 16 vCPUs (Intel Xeon).", "LDA relaxation in VASP, 6 runs (10 atoms): 667 to 944 s each on 16 vCPUs (AMD EPYC, Intel Xeon).", "LDA elastic band in VASP, 4 runs (10 atoms): 1,853 to 2,594 s each on 32 vCPUs (AMD EPYC, Intel Xeon).", "HSE06 single point in VASP, 4 runs (10 atoms): 298 to 548 s each on 32 vCPUs (AMD EPYC).", "r²SCAN+rVV10 single points with spin in VASP (10 atoms): 373 s on 32 vCPUs (AMD EPYC).", "r²SCAN+rVV10 single points with spin in VASP (10 atoms): 615 s on 16 vCPUs (AMD EPYC)."]}